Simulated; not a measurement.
{"formula": "NaTl2YCl6", "space_group": "P2_1/c", "property": "Bader charges", "method": {"name": "r²SCAN+rVV10, with Bader's analysis of the density", "program": "our DFT code", "known_error": "In our tests on over 100 crystals, our DFT code's and VASP's mean charges of an element differed by 0.01 e in the median, and by about 0.3 e at most, in perchlorates, where our DFT code's match a calculation with all the electrons."}, "notes": ["A Bader charge is not an oxidation state: in a salt it's usually smaller, and in an alloy it also counts how the atoms share the space.", "Our own script averages the atoms' charges, and gives any maximum of the density on a bond between two like atoms of a non-metal or metalloid to those atoms.", "The values leave out spin–orbit coupling.", "The remaining notes are on the crystal's structure and ground state.", "The gap of a halide in r²SCAN+rVV10 is typically 25 to 35% too narrow, by our tests.", "With spin–orbit coupling a gap in r²SCAN+rVV10 is usually too narrow, so it needn't be nearer the real one than the gap without."], "values": {"mean_charges_e": {"Na": 0.88, "Tl": 0.77, "Y": 2.18, "Cl": -0.77}, "mean_basin_volumes_Å3": {"Na": 8.8, "Tl": 31.4, "Y": 13.7, "Cl": 32.4}}, "structure": {"cell": {"a": 7.154, "b": 7.517, "c": 12.55, "beta": 124.05}, "sites": [["Na", "2a", 0, 0, 0], ["Tl", "4e", 0.2281, 0.068, 0.7488], ["Y", "2d", 0.5, 0, 0.5], ["Cl", "4e", 0.1572, 0.1911, 0.4589], ["Cl", "4e", 0.2706, 0.7052, 0.4588], ["Cl", "4e", 0.3402, 0.0151, 0.254]], "relaxed_in": "r²SCAN+rVV10", "starting_structure": "a calculated one from the Alexandria database"}, "ground_state": {"method": "r²SCAN+rVV10", "program": "our DFT code", "energy_above_hull_meV_per_atom": 12, "magnetic_order": "none"}, "run_times": {"this_property": ["Our DFT code, r²SCAN+rVV10 single point with Bader charges (20 atoms, 72 k-points): 22 s on 16 vCPUs (Intel Xeon)."]}}